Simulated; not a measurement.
{"formula": "UNiZn", "space_group": "P-62m", "property": "altermagnetism and spin splitting", "method": {"name": "r²SCAN", "program": "dft", "known_error": "Its classing of a given order agreed with a second analysis for all 137 antiferromagnets in our tests, so it is as sure as the calculated order and structure."}, "notes": ["The values leave out spin–orbit coupling.", "The remaining notes are on the crystal's structure and ground state.", "A partly filled 5f shell has several states in r²SCAN, and a calculation can end in one that is up to 0.1 eV per atom above the lowest, with another gap and another ranking of the magnetic orders. In our tests, r²SCAN's volumes for metals with moments on uranium ran from 4% too small to 7% too large.", "The moments on uranium are the spins alone, without the orbital moment, which opposes the spin and is usually as large or larger. The real moments on uranium, and their order, may be quite different, and in many such metals they vanish.", "DFT can miss strong correlation in the 5f bands of uranium, so the real states at the Fermi level may be quite different.", "r²SCAN can give a metal moments that are too large, or that the real one lacks, and can choose the wrong order."], "caution": "The crystal's structure or ground state is in some doubt; see the notes after the results.", "values": {"is_altermagnet": false, "largest_spin_moment_within_a_sphere_μB": 1.95}, "structure": {"cell": {"a": 6.563, "c": 4.076}, "sites": [["U", "3f", 0.4263, 0, 0], ["Ni", "1a", 0, 0, 0], ["Ni", "2d", "1/3", "2/3", 0.5], ["Zn", "3g", 0.7719, 0, 0.5]], "relaxed_in": "r²SCAN", "starting_structure": "a calculated one from the Open Quantum Materials Database"}, "ground_state": {"method": "r²SCAN", "program": "dft", "energy_above_hull_meV_per_atom": 46, "magnetic_order": "antiferromagnetic"}, "notes_on_the_results": {"notes": ["In the calculated order, spins are opposed in 2/3 of the U–U pairs at 3.39 Å and in all at 4.08 Å. The real crystal's pattern can be another.", "It isn't an altermagnet, since a translation takes one spin's atoms to the other's, which makes the two spins' bands the same at every k-point. None of the orders that were searched is one.", "The remaining notes are on the crystal's structure and ground state.", "In its magnetic order, a distortion shifts atoms by up to 0.01 Å, which is averaged out in the structure that is given.", "Spin–orbit coupling takes the ground state's density of states at the Fermi level from 0.63 to 0.76 per eV per atom."]}}